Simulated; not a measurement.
{"formula": "Mg2NF", "space_group": "R-3m", "property": "spin–orbit splittings at the band edges", "method": {"name": "r²SCAN with spin–orbit coupling", "program": "dft", "known_error": "In our tests on 11 semiconductors with no atom heavier than tellurium, r²SCAN's split-off energies were typically 5% under the measured ones (in Carrier and Wei, arXiv:cond-mat/0403409), while its gaps are usually too narrow, and its spin splittings have had only one test against measurement (Sakano et al., arXiv:1205.3005)."}, "notes": ["The bands, and so the gap, were made self-consistent with spin–orbit coupling, with no atom moved.", "The crystal has an inversion, which with time reversal keeps every level twofold, so no band's spins are split.", "The remaining notes are on the crystal's structure and ground state.", "The gap in r²SCAN is typically 20 to 30% too narrow, by our tests."], "structure": {"cell": {"a": 3.156, "c": 15.281}, "sites": [["Mg", "6c", 0, 0, 0.2668], ["N", "3a", 0, 0, 0], ["F", "3b", 0, 0, 0.5]], "relaxed_in": "r²SCAN", "starting_structure": "a calculated one from the Alexandria database"}, "values": {"r²SCAN_gap_without_the_coupling_eV": 1.32, "r²SCAN_gap_with_the_coupling_eV": 1.31, "valence_top_at": "Γ", "conduction_bottom_at": "Γ", "valence_spin_splitting_meV": 0, "valence_spin_splitting_coefficient_α_eV_Å": 0, "conduction_spin_splitting_meV": 0, "conduction_spin_splitting_coefficient_α_eV_Å": 0}, "ground_state": {"method": "r²SCAN", "program": "dft", "energy_above_hull_meV_per_atom": 104, "magnetic_order": "none"}, "notes_on_the_results": {"notes": ["Without the coupling, neither edge is a threefold level that lies clear of the other bands, so no split-off energy is given.", "The remaining notes are on the crystal's structure and ground state.", "Another structure of this formula, one from the Materials Project in space group I4_1/amd, lies 100 meV per atom below the crystal."]}, "run_times": {"this_property": ["r²SCAN+SOC single point with band energies (4 atoms, 196 k-points, with a search for the band edges over many further k-points): 8 s on 4 vCPUs (AMD EPYC)."]}}